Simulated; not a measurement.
{"formula": "CsHIF7", "space_group": "P-1", "property": "relaxed structure and formation energy", "method": {"name": "r²SCAN", "program": "dft", "known_error": "On oxides and halides in our tests, it missed measured formation enthalpies by 0.07 eV per atom and volumes by 1% on average. Its competing phases and elements may have used one too. Put on one zero, their energies agreed within 0.13 meV per atom in nine of ten, but about one magnetic run in fifty ended in another state."}, "notes": ["The values with spin–orbit coupling rest on a further run, with no atom moved. All the others leave it out.", "The hull is built from a list of measured and predicted phases of these elements, in the same method. Most of those were relaxed by a learned potential and then loosely by DFT, which in a few left the potential's cell as it was.", "A label such as F1 counts that element's sites, in the structure's order.", "The formation energy is relative to bcc Cs, H₂ molecules, solid I₂ and F₂ molecules.", "Our list of phases has no other structure of this formula, so none was compared.", "The gap of a halide in r²SCAN is typically 25 to 35% too narrow, by our tests.", "With spin–orbit coupling a gap in r²SCAN is usually too narrow, so it needn't be nearer the real one than the gap without."], "structure": {"cell": {"a": 5.324, "b": 8.197, "c": 8.442, "alpha": 108.7, "beta": 106.31, "gamma": 92.14}, "sites": [["Cs", "2i", 0.1556, 0.3307, 0.2264], ["H", "2i", 0.1883, 0.7147, 0.5559], ["I", "2i", 0.3041, 0.1471, 0.7315], ["F", "2i", 0.0583, 0.8469, 0.5317], ["F", "2i", 0.115, 0.3307, 0.8327], ["F", "2i", 0.2264, 0.0367, 0.8886], ["F", "2i", 0.2716, 0.6165, 0.5852], ["F", "2i", 0.41, 0.9895, 0.2913], ["F", "2i", 0.4346, 0.7263, 0.0569], ["F", "2i", 0.4722, 0.3068, 0.6554]], "relaxed_in": "r²SCAN", "before_relaxation": {"source": "a measured one from the Crystallography Open Database", "space_group": "P-1", "cell": {"a": 5.303, "b": 8.163, "c": 8.437, "alpha": 109.25, "beta": 106.81, "gamma": 92.15}, "sites": [["Cs", "2i", 0.1504, 0.3312, 0.2289], ["H", "2i", 0.1685, 0.7313, 0.5587], ["I", "2i", 0.3065, 0.1511, 0.7387], ["F", "2i", 0.0583, 0.8449, 0.5304], ["F", "2i", 0.1208, 0.3324, 0.8367], ["F", "2i", 0.2267, 0.0403, 0.8903], ["F", "2i", 0.278, 0.6181, 0.5864], ["F", "2i", 0.4086, 0.9837, 0.28], ["F", "2i", 0.438, 0.7213, 0.0498], ["F", "2i", 0.476, 0.3096, 0.6674]]}}, "values": {"formation_energy_eV_per_atom": -2.02, "energy_above_hull_meV_per_atom": 0, "cohesive_energy_eV_per_atom": 3.06, "band_gap_eV": 5.39, "gap_is_direct": true, "least_direct_gap_eV": 5.39, "density_g_per_cm3": 3.94, "volume_Å3_per_atom": 16.58, "magnetic_order": "none", "formation_energy_with_spin_orbit_eV_per_atom": -2.011, "band_gap_with_spin_orbit_eV": 5.03, "least_direct_gap_with_spin_orbit_eV": 5.03, "dimensions_of_bonding": 3, "is_polar": false, "nearest_neighbours_Å": {"H–F": 1.0, "I–F": 1.87, "Cs–F": 2.96}, "neighbours": {"Cs": "13 F at 2.96 to 3.61 Å [2 more F at 4.31 to 4.33 Å]", "H": "1 F at 1.00 Å, facing 1 F at 1.35 Å (F–H···F 172°)", "I": "5 F at 1.87 to 1.95 Å", "F1": "1 H at 1.35 Å (bonded to another atom) and 1 Cs at 3.27 Å", "F2, F3 and F6": "1 I at 1.87 to 1.95 Å and 2 Cs at 3.22 to 3.60 Å", "F4": "1 H at 1.00 Å and 3 Cs (1 at 2.96, 1 at 3.06 and 1 at 3.09 Å)", "F5 and F7": "1 I at 1.92 to 1.94 Å and 1 Cs at 3.21 to 3.29 Å"}, "lowest_mixture_of_other_formulas": [{"formula": "CsI3F16", "space_group": "P-43n", "share_of_atoms": 0.6, "formation_energy_eV_per_atom": -1.858, "structure_is_from": "the Materials Project"}, {"formula": "CsH2F3", "space_group": "P2_12_12_1", "share_of_atoms": 0.3, "formation_energy_eV_per_atom": -2.204, "structure_is_from": "the Materials Project"}, {"formula": "Cs2IF7", "space_group": "C2/c", "share_of_atoms": 0.1, "formation_energy_eV_per_atom": -2.253, "structure_is_from": "Alexandria"}], "energy_above_that_mixture_meV_per_atom": -18}, "measured": ["Measured at 120 K: a = 5.303 Å, b = 8.163 Å, c = 8.437 Å, α = 109.25°, β = 106.81° and γ = 92.15° (European Journal of Solid State and Inorganic Chemistry 29, 635, 1992; COD 4030432). The relaxed volume is 1.6% larger. In the measured cell, the relaxed fractional coordinates put every atom but H within 0.10 Å of its measured place, and every H within 0.18 Å. A measured place of H is often rough, above all where it was found with X-rays, which hardly see H and put it too near the atom that it is bonded to.", "Measured: volume 16.32 Å³/atom (120 K, diffraction)."], "notes_on_the_results": {"notes": ["DFT reaches this structure both by itself and after a learned potential has taken the relaxation's first steps. No distortion of lower symmetry was looked for, except any that an order of spins or orbitals brings, so the crystal may be unstable against one.", "No moments survive from a start with parallel spins.", "The band gap is direct, at the zone-boundary point k = (0.5, 0, −0.5). The valence bands are as high at Γ, to within 0.01 eV. Here k is in the reciprocal axes of the conventional cell."]}, "run_times": {"relaxation_and_ground_state": ["r²SCAN single point, 3 runs (20 atoms): from 11 s to 18 s (both of those: 36 k-points, spin-polarised) on 16 vCPUs (AMD EPYC), summing to 43 s.", "r²SCAN single point (20 atoms, 24 k-points): 12 s on 4 vCPUs (AMD EPYC).", "r²SCAN relaxation, 2 runs (20 atoms): 14 s (24 k-points, 10 steps) and 17 s (36 k-points, 9 steps) on 16 vCPUs (AMD EPYC).", "r²SCAN single point with band energies, 2 runs (20 atoms, 36 k-points): 9 s (bands at 31 k-points) and 17 s (bands at 150 k-points) on 16 vCPUs (AMD EPYC).", "r²SCAN+SOC single point with band energies, 2 runs (20 atoms, 24 k-points): 17 s (bands at 16 k-points) and 43 s (with a search for the band edges over many further k-points) on 16 vCPUs (AMD EPYC).", "Together these used 43 vCPU-minutes."]}}